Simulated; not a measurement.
{"formula": "Zr2Cu", "space_group": "I4/mmm", "property": "surface energy and work function", "of": {"face": "(0 0 1)", "termination": "half a plane of Cu, with Zr at 1.72 Å beneath it as cut"}, "method": {"name": "r²SCAN on a slab", "program": "dft", "known_error": "In our r²SCAN tests, work functions were 0.2 eV too low on average and up to 0.7 (37 faces of 16 crystals), and five elements' mean surface energies within 21% of measurement; compounds' are untested."}, "notes": ["The surface stress is rough: in our test on one face of a metal, it went from 0.8 to 1.9 N/m with the mesh and the thickness.", "The cut leaves half of one plane on each side, and a face that ends in a whole plane can have very different values.", "The cut breaks 38.6 Zr–Cu (2.85 Å), 9.7 Cu–Cu (3.22 Å) and 9.7 Zr–Zr (3.44 Å) bonds per nm², for the two new faces together.", "The slab is bare and stoichiometric. A learned potential (PET-OMat) chose its cut and starting positions, from which r²SCAN relaxed it. A reconstruction may have been missed, and no other thickness was tried."], "caution": "The crystal's structure or ground state is in some doubt; see the notes after the results.", "values": {"surface_energy_J_per_m2": 1.77, "work_function_eV": 4.25, "tensile_surface_stress_averaged_over_directions_N_per_m": 1.1, "outer_atoms_move_out_from_slab_middle_A": {"Cu": -0.16}}, "structure": {"cell": {"a": 3.218, "c": 11.191}, "sites": [["Zr", "4e", 0, 0, 0.3463], ["Cu", "2a", 0, 0, 0]], "relaxed_in": "r²SCAN", "starting_structure": "a measured one from the Crystallography Open Database", "slab": {"atoms": 18, "thickness_A": 16.8, "surface_cell": {"a": 3.22, "b": 6.44, "gamma": 90.0}}}, "ground_state": {"method": "r²SCAN", "program": "dft", "energy_above_hull_meV_per_atom": 0, "magnetic_order": "none"}, "notes_on_the_results": {"notes": ["Another cut of this face gives 2.3 J/m².", "The remaining notes are on the crystal's structure and ground state.", "Learned potentials relaxed some other structures of this formula and put them higher, and DFT didn't calculate them, so one may still be lower."]}, "run_times": {"this_property": ["The learned potential PET-OMat, first guess at the structure, which DFT may not use (3 atoms): 8 s on 4 vCPUs (AMD EPYC).", "The learned potential PET-OMat, screening and relaxations of candidate slabs, 3 runs (at most 112 atoms): from 26 s (1 face) to 75 s (13 faces) on 16 vCPUs, summing to 2.1 min.", "r²SCAN relaxation in a fixed cell, 5 runs (cell with vacuum): from 13 s (9 atoms, 144 k-points, 5 steps) to 86 s (30 atoms, 48 k-points, 9 steps) on 16 vCPUs (AMD EPYC), summing to 3.5 min.", "r²SCAN single point, 5 runs: from 27 s (6 atoms, 1,836 k-points) to 59 s (15 atoms, 153 k-points, cell with vacuum) on 16 vCPUs (AMD EPYC), summing to 3.3 min.", "r²SCAN single point, 5 runs: from 27 s (3 atoms, 3,468 k-points) to 47 s (3 atoms, 3,213 k-points) on 4 vCPUs (AMD EPYC), summing to 3.1 min.", "Together these used 2.6 vCPU-hours.", "These runs were for 5 cuts of its faces together."]}}